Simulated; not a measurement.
{"formula": "TaCl4", "space_group": "C2/m", "property": "relaxed structure and ground state", "method": {"name": "optB86b-vdW", "program": "VASP 6.6.1", "in_general": "The crystal is relaxed with density functional theory in VASP, a plane-wave PAW code, using optB86b-vdW, a nonlocal van der Waals functional, with spin. DFT starts from a learned potential's guess (PET-MAD or PET-OMat) where that lies near the starting structure, and from the starting structure too where the guess goes far. A few collinear magnetic orders are tried wherever a moment survives, and the relaxation keeps the starting symmetry unless such an order lowers it. All this is at 0 K, for perfectly ordered crystals, without zero-point energy, spin–orbit coupling or a Hubbard U. VASP gives the energies, forces and stresses, and our own optimiser moves the atoms and the cell, with the stress corrected for the finite cutoff."}, "structure": {"cell": {"a": 11.768, "b": 6.764, "c": 8.201, "beta": 131.75}, "sites": [["Ta", "4g", 0, 0.2193, 0], ["Cl", "4i", 0.2173, 0, 0.1802], ["Cl", "4i", 0.3113, 0, 0.843], ["Cl", "8j", 0.0308, 0.2447, 0.3085]], "relaxed_in": "optB86b-vdW", "starting_structure": "a measured one from the Crystallography Open Database", "before_relaxation": {"space_group": "C2/m", "cell": {"a": 11.898, "b": 6.775, "c": 8.145, "beta": 131.53}, "sites": [["Ta", "4g", 0, 0.2203, 0], ["Cl", "4i", 0.2129, 0, 0.1855], ["Cl", "4i", 0.3129, 0, 0.8363], ["Cl", "8j", 0.023, 0.2438, 0.3017]]}}, "values": {"volume_Å3_per_atom": 24.35, "density_g_per_cm3": 4.4, "formation_energy_eV_per_atom": -1.527, "band_gap_eV": 1.07, "least_direct_gap_eV": 1.13, "magnetic_order": "none"}, "measured": ["Measured at an unlisted temperature: a = 11.898 Å, b = 6.775 Å, c = 8.145 Å and β = 131.53° (Zeitschrift für Kristallographie 211, 818, 1996; COD 8103875). The relaxed volume is 0.9% smaller. In the measured cell, the relaxed fractional coordinates put every atom within 0.09 Å of its measured place."], "notes_on_the_results": {"notes": ["Relaxed TaCl₄: space group C2/m, 10 atoms in the primitive cell, 24.35 Å³ per atom, 4.40 g/cm³", "Neighbours: Ta has 6 Cl (2 at 2.31, 2 at 2.43 and 2 at 2.53 Å) and 1 Ta at 2.97 Å [TaCl₆ octahedron, angles 83 to 105°]. Cl1 has 2 Ta at 2.43 Å (75° apart). Cl2 has 2 Ta at 2.53 Å (97° apart). Cl3 has 1 Ta at 2.31 Å.", "The strongest bonds, judged by their lengths, form chains, and the shortest contact between those is Cl–Cl at 3.54 Å.", "Formation energy: −1.527 eV per atom, from bcc Ta (space group Im-3m) and Cl₂ molecules.", "Magnetism: no moments. No lower state came from starting with parallel or opposed spins.", "Band gap (optB86b-vdW): 1.07 eV, indirect, from a point near k = (0.33, 0.67, −0.22) to Γ. The least direct gap is 1.13 eV, at Γ. Here k is in the reciprocal axes of the conventional cell."]}, "run_times": {"this_calculation": ["VASP, optB86b-vdW single point, 3 runs (10 atoms, 24 k-points, light settings): from 30 s to 46 s (spin-polarised) on 16 vCPUs (AMD EPYC), summing to 1.9 min.", "The learned potential PET-OMat, finite-difference Hessian to precondition DFT's relaxation, 2 runs (10 atoms): 7 to 9 s each on 4 vCPUs (Intel Xeon).", "VASP, optB86b-vdW relaxation, 2 runs (10 atoms): 3.3 min (24 k-points, 6 steps) and 4.0 min (100 k-points, 3 steps) on 16 vCPUs.", "VASP, optB86b-vdW single point with band energies (10 atoms, 45 k-points, bands at 89 k-points): 1.8 min on 16 vCPUs (AMD EPYC).", "Together these used 3.0 vCPU-hours."]}}